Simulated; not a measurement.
{"formula": "InSb", "space_group": "F-43m", "property": "an insulator's gap by self-consistent GW, with excitons in the screening", "method": {"name": "QSGW with the vertex, starting from the crystal as relaxed in r²SCAN+rVV10", "program": "VASP 6.6.1; our DFT code", "as_run": ["QSGW with the vertex, by VASP on top of our DFT code's G₀W₀, on the structure that r²SCAN+rVV10 relaxed in our DFT code, without spin–orbit coupling or phonons. Starting from HSE06, the levels and orbitals are iterated in both G and the screening, first plainly and then with the attraction between electrons and holes in the screening."], "by_quantity": ["band gap, least direct gap: QSGW with the vertex"], "in_general": "Quasiparticle self-consistent GW, with a vertex that adds the attraction between electrons and holes to its screening, and so removes most of plain QSGW's excess. A like method missed measured gaps by 0.3 eV on average over 101 crystals (Großmann and colleagues, 2025). Spin–orbit coupling and phonons, which both narrow gaps, are left out. Our DFT code calculates the first step and VASP the further cycles. Our own scripts extrapolate the first step in plane waves and k-points, add the cycles' change, corrected for their coarse mesh, and interpolate onto denser bands."}, "notes": ["QSGW with the vertex, by VASP on top of our DFT code's G₀W₀, on the structure that r²SCAN+rVV10 relaxed in our DFT code, without spin–orbit coupling or phonons. Starting from HSE06, the levels and orbitals are iterated in both G and the screening, first plainly and then with the attraction between electrons and holes in the screening.", "Spin–orbit coupling on In and Sb can narrow the gap by tenths of an eV or more where their p or d states form a band edge, above all a degenerate one."], "structure": {"cell": {"a": 6.522}, "sites": [["In", "4a", 0, 0, 0], ["Sb", "4c", 0.25, 0.25, 0.25]], "relaxed_in": "r²SCAN+rVV10", "starting_structure": "a measured one from the Crystallography Open Database"}, "values": {"band_gap_by_QSGW_with_the_vertex_in_eV": 0.3, "least_direct_gap_by_QSGW_with_the_vertex_in_eV": 0.3}, "notes_on_the_results": {"notes": ["Band gap by QSGW with the vertex: 0.30 eV, direct, at Γ.", "Between the two edge states HSE06 gives a gap of 0.38 eV, one step of GW from it gives 0.36, QSGW gives 0.37 and QSGW with the vertex gives 0.30.", "Convergence: the first step is our DFT code's, extrapolated in its k-mesh and basis. What the cycles add to it is VASP's, on 27 k-points with the screening cut off at 100 eV. A cutoff of 180 eV with more empty bands iterated, on a coarser mesh, changes that by −0.03 eV, which is included. The vertex's step is from 27 k-points, with 9 filled bands and 41 empty ones. The numerical error is about ±0.09 eV, its largest part from the first step's extrapolations."], "on_the_method": {"caveats": ["The vertex's step is from 27 k-points, with 9 filled bands and 41 empty ones. The numerical error is about ±0.09 eV, its largest part from the first step's extrapolations."], "uncertainty_of_the_calculation": {"band gap": "0.09 eV"}}}, "run_times": {"this_calculation": ["Our DFT code, G₀W₀@HSE06 quasiparticle energies with their ground state, 3 runs (2 atoms, 171 bands, 100 eV screening cutoff): from 11 s (2×2×2 k-mesh) to 85 s (5×5×5 k-mesh) on 4 vCPUs (Intel Xeon), summing to 2.2 min.", "Our DFT code, G₀W₀@HSE06 quasiparticle energies with their ground state, 3 runs (2 atoms, 2×2×2 k-mesh): from 47 s (681 bands, 260 eV screening cutoff) to 11 min (2,335 bands, 600 eV screening cutoff) on 16 vCPUs (Intel Xeon), summing to 14 min.", "Our DFT code, r²SCAN+rVV10 single point with band energies, 2 runs (2 atoms, 7×7×7 k-mesh): 4 s (bands at 9 k-points) and 4 s (bands at 3 k-points) on 4 vCPUs (Intel Xeon)."]}}